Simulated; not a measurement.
{"formula": "Mg4Co", "space_group": "Ibam", "property": "magnetic moments under pressure", "method": {"name": "r²SCAN, from cells of slightly less and more volume with the shape and atoms relaxed, at 0 K", "program": "dft", "known_error": "In our tests of r²SCAN on three strongly magnetic metals, the net moment's fall with pressure was within 12% of the measured one in two of them, but three times too small in YFe₂, and in 29 crystals whose d ln m/d ln V was 1 or more, another meta-GGA found no magnetic order in half, and typically differed by a factor of two in the rest."}, "notes": ["The remaining notes are on the crystal's structure and ground state.", "r²SCAN puts the magnetic metals Cr, Fe and Co too low in energy beside many of their compounds, so one that has been made can seem unstable, most of all where that element is among its competing phases.", "r²SCAN can give a metal moments that are too large, or that the real one lacks, and can choose the wrong order."], "caution": "The crystal's structure or ground state is in some doubt; see the notes after the results.", "values": {"log_moment_slope_with_log_volume": 0.49, "hydrostatic_bulk_modulus_GPa": 45.6}, "structure": {"cell": {"a": 5.92, "b": 12.886, "c": 5.104}, "sites": [["Mg", "8j", 0.1473, 0.1752, 0], ["Mg", "8j", 0.1596, 0.4141, 0], ["Co", "4a", 0, 0, 0.25]], "relaxed_in": "r²SCAN", "starting_structure": "a calculated one from the Alexandria database"}, "ground_state": {"method": "r²SCAN", "program": "dft", "energy_above_hull_meV_per_atom": 89, "magnetic_order": "ferromagnetic", "kind_of_order_is_decided_in_this_method": false}, "notes_on_the_results": {"notes": ["With 2% less and more volume (steps of 0.02 in ln V), and the shape and atoms relaxed, in the same magnetic order, the pressure changes by +0.95 and −0.88 GPa, which is a bulk modulus of 45.6 GPa. Each 1% of volume changes a by 0.54%, b by 0.22% and c by 0.24%.", "The integral of the spin density's size, which is 0.41 μB per atom, changes by −1.03% when squeezed and by +0.95% when stretched, so d ln m/d ln V is 0.49. The net moment changes by −0.008 and +0.007 μB per formula unit.", "The remaining notes are on the crystal's structure and ground state.", "The magnetic order is undecided, since the lowest states are too close to rank with confidence."]}, "run_times": {"this_property": ["r²SCAN relaxation in a fixed cell, 6 runs (10 atoms, 480 k-points, spin-polarised): from 21 s (1 step) to 52 s (3 steps) on 16 vCPUs (Intel Xeon), summing to 3.6 min."]}}